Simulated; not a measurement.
{"formula": "Cs2GeS3", "space_group": "C2/m", "property": "relaxed structure and formation energy", "method": {"name": "r²SCAN+rVV10", "program": "dft"}, "notes": ["A learned potential took the relaxation's first steps, and DFT finished it. No distortion of lower symmetry was looked for, except any that an order of spins or orbitals brings, so the crystal may be unstable against one.", "The hull is built from a list of measured and predicted phases of these elements, in the same method. Most of those were relaxed by a learned potential and then loosely by DFT, which in a few left the potential's cell as it was.", "A label such as Cs1 counts that element's sites, in the structure's order.", "The formation energy is relative to bcc Cs, diamond Ge and orthorhombic S₈.", "The gap in r²SCAN+rVV10 is typically 20 to 30% too narrow, by our tests."], "values": {"formation_energy_eV_per_atom": -1.163, "energy_above_hull_meV_per_atom": 0, "cohesive_energy_eV_per_atom": 3.64, "band_gap_eV": 2.81, "gap_is_direct": false, "least_direct_gap_eV": 2.88, "density_g_per_cm3": 3.61, "volume_Å3_per_atom": 33.36, "magnetic_order": "none", "dimensions_of_bonding": 3, "is_polar": false, "nearest_neighbours_Å": {"Ge–S": 2.16, "Cs–S": 3.41}, "neighbours": {"Cs1": "7 S at 3.41 to 3.61 Å", "Cs2": "7 S at 3.50 to 3.91 Å [2 more S at 4.39 Å]", "Ge": "4 S (2 at 2.16 and 2 at 2.31 Å) [GeS₄ tetrahedron, angles 93 to 117°]", "S1": "2 Ge at 2.31 Å (87° apart) and 4 Cs (2 at 3.61 and 2 at 3.91 Å)", "S2": "1 Ge at 2.16 Å and 5 Cs at 3.41 to 3.62 Å", "S3": "1 Ge at 2.16 Å and 5 Cs at 3.50 to 3.63 Å"}, "shortest_distances_of_other_pairs_Å": {"Ge–Ge": 3.17}, "lowest_mixture_of_other_formulas": [{"formula": "Cs4GeS4", "space_group": "P-43n", "share_of_atoms": 0.5, "formation_energy_eV_per_atom": -1.289, "structure_is_by_analogy": true}, {"formula": "Cs2Ge2S5", "space_group": "C2/c", "share_of_atoms": 0.5, "formation_energy_eV_per_atom": -0.951, "structure_is_from": "the Materials Project"}], "energy_above_that_mixture_meV_per_atom": -43}, "structure": {"cell": {"a": 13.687, "b": 7.159, "c": 9.911, "beta": 124.47}, "sites": [["Cs", "4i", 0.0798, 0, 0.3576], ["Cs", "4i", 0.2997, 0, 0.1835], ["Ge", "4i", 0.3847, 0, 0.819], ["S", "4g", 0, 0.2659, 0], ["S", "4i", 0.2111, 0, 0.7753], ["S", "4i", 0.3912, 0, 0.6065]], "relaxed_in": "r²SCAN+rVV10", "before_relaxation": {"source": "a calculated one, made by putting other elements into a structure from the Materials Project or the Crystallography Open Database and relaxing it with the learned potential PET-OMat", "space_group": "C2/m", "cell": {"a": 14.168, "b": 7.308, "c": 10.273, "beta": 125.33}, "sites": [["Cs", "4i", 0.0813, 0, 0.3625], ["Cs", "4i", 0.3082, 0, 0.185], ["Ge", "4i", 0.3843, 0, 0.8231], ["S", "4g", 0, 0.2685, 0], ["S", "4i", 0.2136, 0, 0.7787], ["S", "4i", 0.3883, 0, 0.6141]]}}, "notes_on_the_results": {"notes": ["Through its 4 S, Ge shares an edge with 1 Ge. That count leaves out Cs.", "Learned potentials relaxed some other structures of this formula and put them higher, and DFT didn't calculate them. The nearest is in space group P2_1/c, and is estimated to lie about 65 meV per atom higher.", "The relaxed crystal is itself among the listed phases, one built by analogy with a form of Cs₂SiS₃.", "No moments survive from a start with parallel spins.", "The band gap is indirect, from Γ to the zone-boundary point k = (1, 0, −0.5). The least direct gap lies at the zone-boundary point k = (1, 0, −0.5). Here k is in the reciprocal axes of the conventional cell."], "on_the_method": {"known_error": "On compounds with a large volume per atom in our tests, it missed measured formation enthalpies by 0.06 eV per atom and volumes by 1.7% on average. Its competing phases and elements may have used any of our builds. Put on one zero, their energies agreed within 0.13 meV per atom in nine of ten, but about one magnetic run in fifty ended in another state."}}, "run_times": {"relaxation_and_ground_state": ["The learned potential PET-MAD, first guess at the structure, which DFT may not use (12 atoms): 12 s on 4 vCPUs (Intel Xeon).", "r²SCAN+rVV10 single point (12 atoms, 30 k-points, spin-polarised): 23 s on 4 vCPUs (Intel Xeon).", "r²SCAN+rVV10 single point (12 atoms, 108 k-points): 6 s on 16 vCPUs (AMD EPYC).", "r²SCAN+rVV10 relaxation (12 atoms, 30 k-points, 6 steps): 7 s on 16 vCPUs (AMD EPYC).", "r²SCAN+rVV10 single point with band energies, 2 runs (12 atoms, 30 k-points): 8 s (bands at 36 k-points) and 11 s (bands at 73 k-points) on 16 vCPUs (AMD EPYC).", "Together these used 11 vCPU-minutes."]}}